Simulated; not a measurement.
{"formula": "Ca2MgSbAs", "space_group": "Cmc2_1", "property": "infrared spectrum", "method": {"name": "r²SCAN+rVV10, from the harmonic vibrations at Γ and the Born charges, with the response to a field in r²SCAN", "program": "dft", "known_error": "In our tests of r²SCAN on 200 measured infrared and Raman lines of 41 crystals, half of the frequencies were within 1.6% and nine in ten within 7%, soft ones worst, but no intensity was compared with a measurement."}, "notes": ["By symmetry, the optical modes are 5A2, seen in Raman spectra alone; and 9A1 + 4B1 + 9B2, seen in both Raman and infrared spectra.", "Only a few kinds of bond are examined in naming a mode's motion, so it may also stretch others.", "The lines are at their harmonic, transverse frequencies. Stability away from Γ wasn't calculated. Intensities are areas, averaged over directions and for a mole of the formula as it's written. A relative one has the largest as 100, and is null where symmetry forbids the line. Brackets give the direction of the field that is absorbed. Only the main shares of the kinetic energy are given.", "The values leave out spin–orbit coupling.", "The remaining notes are on the crystal's structure and ground state.", "The gap in r²SCAN+rVV10 is typically 20 to 30% too narrow, by our tests.", "With spin–orbit coupling a gap in r²SCAN+rVV10 is usually too narrow, so it needn't be nearer the real one than the gap without."], "structure": {"cell": {"a": 4.403, "b": 16.458, "c": 7.62}, "sites": [["Ca", "4a", 0, 0.0389, 0], ["Ca", "4a", 0, 0.2107, 0.368], ["Mg", "4a", 0, 0.4003, 0.1655], ["Sb", "4a", 0, 0.4319, 0.7937], ["As", "4a", 0, 0.1758, 0.7544]], "relaxed_in": "r²SCAN+rVV10", "starting_structure": "a calculated one from the Open Quantum Materials Database"}, "values": {"infrared_active_lines": 22, "strongest_line_cm-1": 185, "its_intensity_km_per_mol": 381, "total_intensity_km_per_mol": 1659, "highest_polar_longitudinal_frequency_cm-1": 303, "lines": [{"frequency_cm-1": 65, "symmetry": "A1 (∥ c)", "relative_intensity": 2, "raman_active": true, "kinetic_energy": "Sb 53%, As 23%, Ca 20%"}, {"frequency_cm-1": 93, "symmetry": "A2", "relative_intensity": null, "raman_active": true, "kinetic_energy": "Sb 71%"}, {"frequency_cm-1": 94, "symmetry": "B2 (∥ b)", "relative_intensity": 0, "raman_active": true, "kinetic_energy": "As 44%, Sb 33%, Ca 17%"}, {"frequency_cm-1": 105, "symmetry": "A1 (∥ c)", "relative_intensity": 0, "raman_active": true, "kinetic_energy": "As 48%, Sb 30%, Ca 18%"}, {"frequency_cm-1": 105, "symmetry": "B1 (∥ a)", "relative_intensity": 2, "raman_active": true, "kinetic_energy": "Sb 43%, As 35%, Ca 18%"}, {"frequency_cm-1": 110, "symmetry": "A2", "relative_intensity": null, "raman_active": true, "kinetic_energy": "As 61%, Sb 22%"}, {"frequency_cm-1": 118, "symmetry": "B2 (∥ b)", "relative_intensity": 0, "raman_active": true, "kinetic_energy": "Sb 51%, As 30%, Ca 16%"}, {"frequency_cm-1": 122, "symmetry": "A1 (∥ c)", "relative_intensity": 3, "raman_active": true, "kinetic_energy": "Ca 70%, As 21%"}, {"frequency_cm-1": 135, "symmetry": "B2 (∥ b)", "relative_intensity": 21, "raman_active": true, "kinetic_energy": "Ca 50%, As 36%"}, {"frequency_cm-1": 136, "symmetry": "A1 (∥ c)", "relative_intensity": 3, "raman_active": true, "kinetic_energy": "Sb 43%, Ca 30%, As 21%"}, {"frequency_cm-1": 144, "symmetry": "B2 (∥ b)", "relative_intensity": 17, "raman_active": true, "kinetic_energy": "Sb 52%, Ca 34%"}, {"frequency_cm-1": 151, "symmetry": "A2", "relative_intensity": null, "raman_active": true, "kinetic_energy": "Ca 81%"}, {"frequency_cm-1": 154, "symmetry": "B1 (∥ a)", "relative_intensity": 5, "raman_active": true, "kinetic_energy": "Ca 78%"}, {"frequency_cm-1": 167, "symmetry": "A2", "relative_intensity": null, "raman_active": true, "kinetic_energy": "Ca 99%"}, {"frequency_cm-1": 169, "symmetry": "A1 (∥ c)", "relative_intensity": 1, "raman_active": true, "kinetic_energy": "Ca 69%, As 23%"}, {"frequency_cm-1": 178, "symmetry": "A1 (∥ c)", "relative_intensity": 39, "raman_active": true, "kinetic_energy": "Ca 74%, As 17%"}, {"frequency_cm-1": 180, "symmetry": "B2 (∥ b)", "relative_intensity": 11, "raman_active": true, "kinetic_energy": "Ca 52%, Mg 37%"}, {"frequency_cm-1": 183, "symmetry": "B2 (∥ b)", "relative_intensity": 72, "raman_active": true, "kinetic_energy": "Ca 58%, As 37%"}, {"frequency_cm-1": 185, "symmetry": "B1 (∥ a)", "relative_intensity": 100, "raman_active": true, "kinetic_energy": "Ca 75%"}, {"frequency_cm-1": 186, "symmetry": "A1 (∥ c)", "relative_intensity": 70, "raman_active": true, "kinetic_energy": "Ca 71%"}, {"frequency_cm-1": 206, "symmetry": "B2 (∥ b)", "relative_intensity": 10, "raman_active": true, "kinetic_energy": "Ca 84%"}, {"frequency_cm-1": 211, "symmetry": "A1 (∥ c)", "relative_intensity": 11, "raman_active": true, "kinetic_energy": "Mg 82%"}, {"frequency_cm-1": 259, "symmetry": "B2 (∥ b)", "relative_intensity": 0, "raman_active": true, "kinetic_energy": "Ca 50%, Mg 48%"}, {"frequency_cm-1": 277, "symmetry": "B2 (∥ b)", "relative_intensity": 10, "raman_active": true, "kinetic_energy": "Mg 83%"}, {"frequency_cm-1": 282, "symmetry": "A2", "relative_intensity": null, "raman_active": true, "kinetic_energy": "Mg 80%, As 19%", "motion": "stretches Mg–As"}, {"frequency_cm-1": 282, "symmetry": "B1 (∥ a)", "relative_intensity": 51, "raman_active": true, "kinetic_energy": "Mg 79%, As 18%", "motion": "stretches Mg–As"}, {"frequency_cm-1": 285, "symmetry": "A1 (∥ c)", "relative_intensity": 4, "raman_active": true, "kinetic_energy": "Mg 79%"}]}, "ground_state": {"method": "r²SCAN+rVV10", "program": "dft", "energy_above_hull_meV_per_atom": 11, "magnetic_order": "none"}, "notes_on_the_results": {"notes": ["The Born charges, as means over directions and each element's atoms, are 2.19 for Ca, 1.65 for Mg, −2.94 for Sb and −3.10 for As. A line's dipole needn't follow from the mean Born charges, since their principal values run from 1.49 to 3.01 for Ca."]}, "run_times": {"this_property": ["r²SCAN+rVV10 finite-difference Γ-point phonons with their ground state (10 atoms, 48 k-points): 99 s on 16 vCPUs (Intel Xeon).", "r²SCAN DFPT permittivity and Born charges with their ground state (10 atoms, 48 k-points, 162-point k-mesh for the density and further k-points of its own for the field's response): 82 s on 16 vCPUs (AMD EPYC).", "Together these used 48 vCPU-minutes."]}}